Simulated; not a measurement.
{"series": "CHCCHC* → CCHCC* + H*, on the clean faces of conductors", "what_changes": "the face", "about": "These values are gathered from the members' own records, and the series may have further members that aren't given here. A pair of members is compared in the methods that have both. The methods disagree on it if two put it in opposite orders, each by more than any stated margin, and it's otherwise too close to tell if one is within that margin. Signs are counted likewise. A percentage is null where the mean size is within the margin. Agreement between methods doesn't show that they're right.", "quantities": [{"quantity": "the reaction's energy, in eV", "methods_and_checks": ["Plane-wave PAW DFT. rev-vdW-DF2 made the structures and vibrations, from starts that learned potentials proposed, and r²SCAN+rVV10, optB88-vdW and RPBE are single points on those structures. optB88-vdW is close kin to rev-vdW-DF2, so their agreement shows little, and RPBE has no dispersion, so it binds large fragments too weakly. A star marks what is adsorbed. Each fragment is alone in its cell on a clean face, where a film that grows is crowded and rough. Energies are electronic, with no zero-point energy unless they say so. Against 9 binding energies of H, O and small molecules on Ru, Rh and Ir, derived from measurements, the mean absolute error was 0.33 eV (29% of the mean size) in rev-vdW-DF2, 0.49 (43%) in r²SCAN+rVV10, 0.33 (29%) in optB88-vdW and 0.29 (25%) in RPBE. In rev-vdW-DF2, all of them were too strong. RPBE's error is mostly that of NH₃ and two alkanes, which it binds too weakly or not at all. In rev-vdW-DF2, 7 differences between them of over 0.2 eV (0.61 on average) were 25% off, and 100% had the right sign. So rev-vdW-DF2 missed our pass mark (0.2 eV and 25%, with differences under 50% off and 85% right in sign). Trends between faces are barely tested. No measured case had a halogen, a precursor or a large ligand, or was on Mo or a compound."], "members": [{"member": "Co(0001)", "note": "CCHCC* changes the cell's moment by -3.0 μB in rev-vdW-DF2, but by -1.0 in r²SCAN+rVV10, so their magnetic states may differ.", "rev-vdW-DF2": 0.37, "r²SCAN+rVV10": 0.25, "optB88-vdW": 0.38, "RPBE": 0.41}, {"member": "HfSi(210)", "rev-vdW-DF2": 0.54, "r²SCAN+rVV10": 0.57, "optB88-vdW": 0.57, "RPBE": 0.75}, {"member": "Ir(100)", "rev-vdW-DF2": 0.35, "r²SCAN+rVV10": 0.25, "optB88-vdW": 0.39, "RPBE": 0.42}, {"member": "Ir(211)", "rev-vdW-DF2": 0.13, "r²SCAN+rVV10": 0.03, "optB88-vdW": 0.19, "RPBE": 0.18}, {"member": "IrAl(110)", "rev-vdW-DF2": 0.43, "r²SCAN+rVV10": 0.39, "optB88-vdW": 0.46, "RPBE": 0.38}, {"member": "Ru(10-15)", "rev-vdW-DF2": -0.07, "r²SCAN+rVV10": -0.13, "optB88-vdW": 0.0, "RPBE": -0.01}, {"member": "RuAl(110)", "rev-vdW-DF2": 0.03, "r²SCAN+rVV10": -0.09, "optB88-vdW": 0.05, "RPBE": 0.08}, {"member": "θ-CuAl₂(101)", "rev-vdW-DF2": 0.47, "r²SCAN+rVV10": 0.41, "optB88-vdW": 0.42, "RPBE": 0.48}], "agreement": {"margin": 0.05, "all methods but RPBE": {"on_each_member's_sign": {"agree": 5, "disagree": 0, "too_close_to_tell": 3}, "on_each_pair's_order": {"agree": 23, "disagree": 0, "too_close_to_tell": 5}}, "all methods": {"on_each_member's_sign": {"agree": 5, "disagree": 1, "too_close_to_tell": 2}, "on_each_pair's_order": {"agree": 21, "disagree": 0, "too_close_to_tell": 7}}, "r²SCAN+rVV10 against rev-vdW-DF2": {"on_each_member's_sign": {"agree": 6, "disagree": 0, "too_close_to_tell": 2}, "on_each_pair's_order": {"agree": 25, "disagree": 0, "too_close_to_tell": 3}, "mean_difference": -0.0713, "mean_absolute_difference_as_percent_of_the_mean_size": 26.4, "mean_absolute_difference_in_changes_between_members_as_percent_of_their_mean_size": 21.8}, "optB88-vdW against rev-vdW-DF2": {"on_each_member's_sign": {"agree": 6, "disagree": 0, "too_close_to_tell": 2}, "on_each_pair's_order": {"agree": 23, "disagree": 0, "too_close_to_tell": 5}, "mean_difference": 0.0263, "mean_absolute_difference_as_percent_of_the_mean_size": 13.0, "mean_absolute_difference_in_changes_between_members_as_percent_of_their_mean_size": 15.6}, "RPBE against rev-vdW-DF2": {"on_each_member's_sign": {"agree": 6, "disagree": 0, "too_close_to_tell": 2}, "on_each_pair's_order": {"agree": 24, "disagree": 0, "too_close_to_tell": 4}, "mean_difference": 0.055, "mean_absolute_difference_as_percent_of_the_mean_size": 22.6, "mean_absolute_difference_in_changes_between_members_as_percent_of_their_mean_size": 29.5}}}, {"quantity": "the barrier, as the rise from the reactants to the highest of them, the top and the products, in eV", "methods_and_checks": ["Plane-wave PAW DFT. rev-vdW-DF2 made the structures and vibrations, from starts that learned potentials proposed, and r²SCAN+rVV10, optB88-vdW and RPBE are single points on those structures. optB88-vdW is close kin to rev-vdW-DF2, so their agreement shows little, and RPBE has no dispersion, so it binds large fragments too weakly. A star marks what is adsorbed. Each fragment is alone in its cell on a clean face, where a film that grows is crowded and rough. Energies are electronic, with no zero-point energy unless they say so. Against 15 barriers of small molecules on Ru, Rh, Ir and NiAl, derived from measurements (three are those of functionals that match molecular beams, one of them RPBE), the mean absolute error was 0.41 eV (46% of the mean size) in rev-vdW-DF2, 0.50 (55%) in r²SCAN+rVV10, 0.35 (39%) in optB88-vdW and 0.16 (18%) in RPBE. On average rev-vdW-DF2 put the 7 from the gas 0.56 eV (77%) too low, the 5 splittings on the surface 0.29 eV (31%) too low and the 3 recombinations 0.28 eV (22%) too high. In rev-vdW-DF2, 29 differences between them of over 0.2 eV (0.87 on average) were 58% off, and 86% had the right sign. So rev-vdW-DF2 missed our pass mark (0.2 eV and 25%, with differences under 50% off and 85% right in sign). RPBE met it. Trends between faces are barely tested. No measured case had a halogen, a precursor or a large ligand, or was on Mo or a silicide."], "members": [{"member": "Co(0001)", "note": "CCHCC* changes the cell's moment by -3.0 μB in rev-vdW-DF2, but by -1.0 in r²SCAN+rVV10, so their magnetic states may differ. The top changes the cell's moment by -3.9 μB in rev-vdW-DF2, but by -1.6 in r²SCAN+rVV10, so their magnetic states may differ.", "rev-vdW-DF2": 1.17, "r²SCAN+rVV10": 1.31, "optB88-vdW": 1.19, "RPBE": 1.26}, {"member": "HfSi(210)", "rev-vdW-DF2": 1.18, "r²SCAN+rVV10": 1.28, "optB88-vdW": 1.18, "RPBE": 1.39}, {"member": "Ir(100)", "rev-vdW-DF2": 1.05, "r²SCAN+rVV10": 1.02, "optB88-vdW": 1.09, "RPBE": 1.11}, {"member": "Ir(211)", "rev-vdW-DF2": 1.07, "r²SCAN+rVV10": 1.06, "optB88-vdW": 1.13, "RPBE": 1.13}, {"member": "IrAl(110)", "rev-vdW-DF2": 1.29, "r²SCAN+rVV10": 1.35, "optB88-vdW": 1.35, "RPBE": 1.17}, {"member": "Ru(10-15)", "rev-vdW-DF2": 0.72, "r²SCAN+rVV10": 0.74, "optB88-vdW": 0.81, "RPBE": 0.8}, {"member": "RuAl(110)", "rev-vdW-DF2": 0.74, "r²SCAN+rVV10": 0.71, "optB88-vdW": 0.8, "RPBE": 0.85}, {"member": "θ-CuAl₂(101)", "rev-vdW-DF2": 1.59, "r²SCAN+rVV10": 1.61, "optB88-vdW": 1.61, "RPBE": 1.6}], "agreement": {"margin": 0.05, "all methods but RPBE": {"on_each_member's_sign": {"agree": 8, "disagree": 0}, "on_each_pair's_order": {"agree": 23, "disagree": 0, "too_close_to_tell": 5}}, "all methods": {"on_each_member's_sign": {"agree": 8, "disagree": 0}, "on_each_pair's_order": {"agree": 21, "disagree": 2, "too_close_to_tell": 5}}, "r²SCAN+rVV10 against rev-vdW-DF2": {"on_each_member's_sign": {"agree": 8, "disagree": 0}, "on_each_pair's_order": {"agree": 24, "disagree": 0, "too_close_to_tell": 4}, "mean_difference": 0.0338, "mean_absolute_difference_as_percent_of_the_mean_size": 4.7, "mean_absolute_difference_in_changes_between_members_as_percent_of_their_mean_size": 22.0}, "optB88-vdW against rev-vdW-DF2": {"on_each_member's_sign": {"agree": 8, "disagree": 0}, "on_each_pair's_order": {"agree": 24, "disagree": 0, "too_close_to_tell": 4}, "mean_difference": 0.0438, "mean_absolute_difference_as_percent_of_the_mean_size": 4.0, "mean_absolute_difference_in_changes_between_members_as_percent_of_their_mean_size": 10.4}, "RPBE against rev-vdW-DF2": {"on_each_member's_sign": {"agree": 8, "disagree": 0}, "on_each_pair's_order": {"agree": 22, "disagree": 2, "too_close_to_tell": 4}, "mean_difference": 0.0625, "mean_absolute_difference_as_percent_of_the_mean_size": 8.4, "mean_absolute_difference_in_changes_between_members_as_percent_of_their_mean_size": 31.3}}}]}